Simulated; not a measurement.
{"formula": "NbPt3Zn2", "space_group": "P4/mmm", "property": "relaxed structure and formation energy", "method": {"name": "r²SCAN", "program": "our DFT code", "known_error": "On alloys and other crystals with few anions or none in our tests, it missed measured formation enthalpies by 0.05 eV per atom and volumes by 1.5% on average. Its competing phases and elements may have used one too. Put on one zero, their energies agreed within 0.13 meV per atom in nine of ten, but about one magnetic run in fifty ended in another state."}, "notes": ["A learned potential took the relaxation's first steps, and DFT finished it. No distortion of lower symmetry was looked for, except any that an order of spins or orbitals brings, so the crystal may be unstable against one.", "The values with spin–orbit coupling rest on a further run, with no atom moved. All the others leave it out. In our tests on six compounds, our DFT code and VASP differed by 0.01 eV per atom on average in the coupling's effect on the formation energy.", "The hull is built from a list of measured and predicted phases of these elements, in the same method. Most of those were relaxed by a learned potential and then loosely by DFT, which in a few left the potential's cell as it was.", "In our tests the cohesive energies of 22 transition metals missed by 0.4 eV per atom on average, and a compound carries its elements' errors in proportion.", "The states at the Fermi level are averaged over about 0.1 eV.", "A label such as Pt1 counts that element's sites, in the structure's order.", "The formation energy is relative to bcc Nb, fcc Pt and hcp Zn.", "Our list of phases has no other structure of this formula, so none was compared."], "structure": {"cell": {"a": 2.85, "c": 10.956}, "sites": [["Nb", "1a", 0, 0, 0], ["Pt", "1d", 0.5, 0.5, 0.5], ["Pt", "2h", 0.5, 0.5, 0.1798], ["Zn", "2g", 0, 0, 0.3427]], "relaxed_in": "r²SCAN", "before_relaxation": {"source": "a calculated one from the Alexandria database", "space_group": "P4/mmm", "cell": {"a": 2.883, "c": 11.031}, "sites": [["Nb", "1a", 0, 0, 0], ["Pt", "1d", 0.5, 0.5, 0.5], ["Pt", "2h", 0.5, 0.5, 0.1774], ["Zn", "2g", 0, 0, 0.3419]]}}, "values": {"formation_energy_eV_per_atom": -0.67, "energy_above_hull_meV_per_atom": 11, "cohesive_energy_eV_per_atom": 5.07, "band_gap_eV": 0.0, "states_at_fermi_level_per_eV_per_atom": 0.35, "unenhanced_sommerfeld_coefficient_mJ_per_K2_per_mol_of_atoms": 0.82, "density_g_per_cm3": 15.1, "volume_Å3_per_atom": 14.83, "magnetic_order": "none", "formation_energy_with_spin_orbit_eV_per_atom": -0.646, "band_gap_with_spin_orbit_eV": 0.0, "states_at_fermi_level_with_spin_orbit_per_eV_per_atom": 0.36, "dimensions_of_bonding": 3, "is_polar": false, "nearest_neighbours_Å": {"Pt–Zn": 2.65, "Nb–Pt": 2.82}, "neighbours": {"Nb": "8 Pt at 2.82 Å and 4 Nb at 2.85 Å [cuboctahedron]", "Pt1": "8 Zn at 2.65 Å and 4 Pt at 2.85 Å [cuboctahedron]", "Pt2": "4 Zn at 2.69 Å, 4 Nb at 2.82 Å and 4 Pt at 2.85 Å [cuboctahedron]", "Zn": "8 Pt (4 at 2.65 and 4 at 2.69 Å) and 4 Zn at 2.85 Å [cuboctahedron]"}, "shortest_distances_of_other_pairs_Å": {"Nb–Zn": 3.75}, "lowest_mixture_of_other_formulas": [{"formula": "NbPt2Zn", "space_group": "P4/mmm", "share_of_atoms": 0.667, "formation_energy_eV_per_atom": -0.706, "structure_is_from": "OQMD"}, {"formula": "PtZn", "space_group": "P4/mmm", "share_of_atoms": 0.333, "formation_energy_eV_per_atom": -0.632, "structure_is_from": "the Materials Project"}], "energy_above_that_mixture_meV_per_atom": 11}, "notes_on_the_results": {"notes": ["The relaxed crystal is itself among the listed phases, one from Alexandria.", "No lower state came from starting with parallel or opposed spins."]}, "run_times": {"relaxation_and_ground_state": ["The learned potential PET-MAD, first guess at the structure, which DFT may not use (6 atoms): 12 s on 4 vCPUs (AMD EPYC).", "Our DFT code, r²SCAN single point, 11 runs: from 7 s (6 atoms, 400 k-points, light settings) to 28 s (12 atoms, 200 k-points, spin-polarised, light settings) on 4 vCPUs (AMD EPYC), summing to 2.6 min.", "Our DFT code, r²SCAN relaxation (6 atoms, 400 k-points, 7 steps): 15 s on 4 vCPUs (AMD EPYC).", "Our DFT code, r²SCAN relaxation (6 atoms, 972 k-points, 5 steps): 5 s on 16 vCPUs (AMD EPYC).", "Our DFT code, r²SCAN single point with band energies (6 atoms, 484 k-points, bands at 241 k-points): 20 s on 4 vCPUs (AMD EPYC).", "Our DFT code, r²SCAN single point with density of states (6 atoms, 200 k-points, 1,600-point k-mesh for the density of states): 13 s on 4 vCPUs (AMD EPYC).", "Our DFT code, r²SCAN+SOC single point with density of states (6 atoms, 200 k-points, 1,600-point k-mesh for the density of states): 13 s on 16 vCPUs (AMD EPYC).", "Together these used 19 vCPU-minutes."]}}